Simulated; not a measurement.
{"formula": "C14H13NO6Zn", "space_group": "P-1", "property": "band gap under pressure", "method": {"name": "r²SCAN+rVV10, from cells of slightly less and more volume with the shape and atoms relaxed, at 0 K", "program": "dft", "known_error": "In our tests of r²SCAN on nine mostly stiff crystals without moments, the gap's dE/d ln V was on average 1.0 eV from the measured one and its dE/dP 7 meV per GPa, though a soft crystal's error per GPa can be many times that."}, "notes": ["Its molecules, chains or layers are only weakly bound to one another, so the modulus, and any slope per GPa, is rough.", "The remaining notes are on the crystal's structure and ground state.", "The gap in r²SCAN+rVV10 is typically 20 to 30% too narrow, by our tests."], "caution": "The crystal's structure or ground state is in some doubt; see the notes after the results.", "values": {"gap_slope_with_pressure_meV_per_GPa": -214, "gap_slope_with_log_volume_eV": 2.95, "least_direct_gap_slope_with_log_volume_eV": 3.0, "hydrostatic_bulk_modulus_GPa": 13.8}, "structure": {"cell": {"a": 8.028, "b": 9.517, "c": 10.097, "alpha": 105.7, "beta": 97.19, "gamma": 114.62}, "sites": [["N", "2i", 0.1128, 0.2411, 0.2788], ["H", "2i", 0.0003, 0.3742, 0.0226], ["H", "2i", -0.0404, 0.3314, 0.5388], ["H", "2i", 0.067, 1.0075, 0.6054], ["H", "2i", 0.1068, 0.1598, 0.7692], ["H", "2i", 0.128, 0.9897, 0.3355], ["H", "2i", 0.1085, 0.3691, 0.6768], ["H", "2i", 0.2328, 0.4659, 0.2511], ["H", "2i", 0.2717, 0.1057, 0.9413], ["H", "2i", 0.2975, 0.6916, 0.081], ["H", "2i", 0.2916, 0.6083, 0.84], ["H", "2i", 0.3029, 0.9185, 0.5364], ["H", "2i", 0.3774, 0.1883, 0.1706], ["H", "2i", 0.3476, 0.4703, 0.8352], ["Zn", "2i", 0.2785, 0.3435, 0.4832], ["C", "2i", 0.0154, 0.7112, 0.9217], ["C", "2i", 0.0168, 0.0308, 0.7006], ["C", "2i", 0.0222, 0.9193, 0.7777], ["C", "2i", 0.1172, 0.3408, 0.2056], ["C", "2i", 0.165, 0.8735, 0.9771], ["C", "2i", 0.1625, 0.9776, 0.9035], ["C", "2i", 0.3156, 0.9319, 0.1085], ["C", "2i", 0.363, 0.821, 0.1488], ["C", "2i", 0.3557, 0.6699, 0.5799], ["C", "2i", 0.4127, 0.0991, 0.1966], ["C", "2i", 0.4073, 0.9596, 0.6361], ["C", "2i", 0.4505, 0.847, 0.6764], ["C", "2i", 0.4457, 0.2475, 0.6896], ["C", "2i", 0.5008, 0.8747, 0.2755], ["O", "2i", 0.0554, 0.3004, 0.574], ["O", "2i", 0.2028, 0.6092, 0.4879], ["O", "2i", 0.2447, 0.5, 0.8466], ["O", "2i", 0.3645, 0.2078, 0.5583], ["O", "2i", 0.4408, 0.5847, 0.5976], ["O", "2i", 0.5182, 0.6248, 0.2106]], "relaxed_in": "r²SCAN+rVV10", "starting_structure": "a measured one from the Crystallography Open Database"}, "ground_state": {"method": "r²SCAN+rVV10", "program": "dft", "energy_above_hull_meV_per_atom": 145, "band_gap_eV": 3.27, "magnetic_order": "none"}, "notes_on_the_results": {"notes": ["With 2% less and more volume (steps of 0.02 in ln V), and the shape and atoms relaxed, the pressure changes by +0.31 and −0.24 GPa, which is a bulk modulus of 13.8 GPa. Each 1% of volume changes a by 0.22%, b by 0.08% and c by 0.86%, and the angles too.", "The r²SCAN+rVV10 gap changes by −66 meV when squeezed and by +52 meV when stretched, so dE/d ln V is 2.95 eV and dE/dP is −213.8 meV per GPa.", "The least direct gap changes by −67 meV when squeezed and by +53 meV when stretched, so its dE/d ln V is 3.00 eV and its dE/dP is −217.0 meV per GPa.", "The remaining notes are on the crystal's structure and ground state.", "The crystal's relaxation moved far from the starting structure.", "Its volume ends 7% smaller than in the measured structure from which it began. The calculation leaves out thermal and zero-point expansion."]}, "run_times": {"this_property": ["r²SCAN+rVV10 relaxation in a fixed cell, 11 runs (70 atoms, 72 k-points): from 34 s (1 step) to 2.8 min (11 steps) on 16 vCPUs (AMD EPYC), summing to 19 min.", "r²SCAN+rVV10 single point with band energies, 3 runs (70 atoms, 18 k-points, bands at 65 k-points): 25 to 30 s each on 16 vCPUs (AMD EPYC), summing to 81 s.", "Together these used 5.5 vCPU-hours."]}}